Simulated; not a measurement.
{"formula": "CaAgPuCl6", "space_group": "P-31c", "property": "relaxed structure and formation energy", "method": {"name": "r²SCAN+rVV10", "program": "dft", "known_error": "On compounds of Pa to Cm in our tests, with or without rVV10, it missed over 50 measured formation enthalpies by 0.07 to 0.08 eV per atom and 147 volumes by 2.2% on average."}, "notes": ["A learned potential took the relaxation's first steps, and DFT finished it. No distortion of lower symmetry was looked for, except any that an order of spins or orbitals brings, so the crystal may be unstable against one.", "The values with spin–orbit coupling rest on a further run, with no atom moved and the spins started along c. All the others leave it out. With Pa to Cm we haven't tested the coupling's effect on the formation energy against measurement, and it can differ much between functionals and between programs.", "The hull is built from a list of measured and predicted phases of these elements, in the same method. Most of those were relaxed by a learned potential and then loosely by DFT, which in a few left the potential's cell as it was.", "In our tests the cohesive energies of 22 transition metals missed by 0.4 eV per atom on average, and a compound carries its elements' errors in proportion.", "In our tests the cohesive energies of Th to Cm missed by up to 1 eV per atom.", "The density takes Pu's mass number as 244.", "Our list of phases has no other structure of this formula, so none was compared.", "A partly filled 5f shell has several states in r²SCAN, and a calculation can end in one that is up to 0.1 eV per atom above the lowest, with another gap and another ranking of the magnetic orders.", "The moments on plutonium are the spins alone, without the orbital moment, which opposes the spin and is usually as large or larger. The real moments on plutonium, and their order, may be quite different, or they may vanish. With five 5f electrons plutonium's real moment is about 1 μB at most, and with six it is zero, so a larger spin here doesn't mean a larger real moment.", "Plutonium has no stable isotope, so this crystal is radioactive.", "With spin–orbit coupling a gap in r²SCAN+rVV10 is usually too narrow, so it needn't be nearer the real one than the gap without.", "r²SCAN+rVV10 can choose the wrong magnetic order, or give one to a crystal that really has none."], "caution": "Some of these results are doubtful; see the notes after them.", "structure": {"cell": {"a": 6.943, "c": 11.661}, "sites": [["Ag", "2b", 0, 0, 0], ["Ca", "2c", "1/3", "2/3", 0.25], ["Pu", "2d", "2/3", "1/3", 0.25], ["Cl", "12i", -0.0003, 0.3389, 0.6243]], "relaxed_in": "r²SCAN+rVV10", "before_relaxation": {"source": "a calculated one from the Alexandria database", "space_group": "P-31c", "cell": {"a": 7.031, "c": 12.015}, "sites": [["Ag", "2b", 0, 0, 0], ["Ca", "2c", "1/3", "2/3", 0.25], ["Pu", "2d", "2/3", "1/3", 0.25], ["Cl", "12i", 0.0027, 0.3424, 0.6279]]}}, "values": {"formation_energy_eV_per_atom": -2.143, "energy_above_hull_meV_per_atom": 60, "cohesive_energy_eV_per_atom": 4.03, "band_gap_eV": 1.11, "gap_is_direct": true, "least_direct_gap_eV": 1.11, "density_g_per_cm3": 4.13, "volume_Å3_per_atom": 27.04, "magnetic_order": "ferromagnetic", "kind_of_order_is_decided_in_this_method": false, "net_moment_μB_per_formula_unit": 5.0, "formation_energy_with_spin_orbit_eV_per_atom": -2.13, "band_gap_with_spin_orbit_eV": 0.96, "dimensions_of_bonding": 3, "is_polar": false, "nearest_neighbours_Å": {"Ca–Cl": 2.72, "Pu–Cl": 2.72, "Ag–Cl": 2.76}, "neighbours": {"Ag": "6 Cl at 2.76 Å [AgCl₆ octahedron, angles 85 to 95°]", "Ca": "6 Cl at 2.72 Å [CaCl₆ octahedron, angles 85 to 94°]", "Pu": "6 Cl at 2.72 Å [PuCl₆ octahedron, angles 85 to 94°]", "Cl": "1 Ca at 2.72 Å, 1 Pu at 2.72 Å and 1 Ag at 2.76 Å"}, "lowest_mixture_of_other_formulas": [{"formula": "PuCl3", "space_group": "P6_3/m", "share_of_atoms": 0.444, "formation_energy_eV_per_atom": -2.514, "structure_is_from": "the Materials Project"}, {"formula": "CaCl2", "space_group": "Pbca", "share_of_atoms": 0.333, "formation_energy_eV_per_atom": -2.808, "structure_is_by_analogy": true}, {"formula": "AgCl", "space_group": "Fm-3m", "share_of_atoms": 0.222, "formation_energy_eV_per_atom": -0.673, "structure_is_from": "the Materials Project"}], "energy_above_that_mixture_meV_per_atom": 60}, "notes_on_the_results": {"notes": ["The lowest orders that were compared lie within 1 meV per magnetic atom of each other, so in this method the crystal would order only below about 10 K, if at all, unless other pairs of spins couple more strongly.", "Through its 6 Cl, Ag shares corners with 6 Ca and 6 Pu. Through its 6 Cl, Ca shares edges with 3 Pu, and corners with 6 Ag. Through its 6 Cl, Pu shares edges with 3 Ca, and corners with 6 Ag.", "The formation energy is relative to fcc Ag, fcc Ca, distorted δ-Pu (not its usual form, antiferromagnetic in r²SCAN+rVV10, unlike the real metal) and Cl₂ molecules.", "The CaCl₂ in the mixture lies 10 meV per atom below a measured form, which is in space group Pnnm (COD 1011280).", "The magnetic order is undecided, since the lowest states are too close to rank with confidence.", "A distortion to a lower symmetry strains the crystal by up to 0.6% and shifts atoms by up to 0.01 Å, which is averaged out in the structure that is given.", "The band gap is direct, at a point near k = (0.33, 0, 0). Both edges of the gap belong to the majority spin. The valence bands are as high at L, to within 0.01 eV. The conduction bands are as low at M, to within 0.01 eV. r²SCAN puts the filled 5f levels of plutonium too high and the empty ones too low, so the real gap may be much wider than r²SCAN's, as it was by 1.5 to 2 eV in our tests of three dioxides. Here k is in the reciprocal axes of the conventional cell."]}, "run_times": {"relaxation_and_ground_state": ["The learned potential PET-OMat, first guess at the structure, which DFT may not use (18 atoms): 9 s on 4 vCPUs (AMD EPYC).", "r²SCAN+rVV10 single point (18 atoms, 32 k-points, spin-polarised): 2.9 min on 4 vCPUs (Intel Xeon).", "r²SCAN+rVV10 single point, 27 runs (spin-polarised): from 23 s (18 atoms, 48 k-points, light settings) to 4.2 min (36 atoms, 54 k-points) on 16 vCPUs, summing to 39 min.", "r²SCAN+rVV10 relaxation, 3 runs (spin-polarised): from 3.5 min (36 atoms, 12 k-points, 6 steps) to 4.0 min (18 atoms, 24 k-points, 9 steps) on 16 vCPUs (Intel Xeon), summing to 11 min.", "r²SCAN+rVV10 single point with band energies, 3 runs (18 atoms, spin-polarised): from 62 s (18 k-points, bands at 14 k-points) to 2.7 min (96 k-points, bands at 24 k-points) on 16 vCPUs (Intel Xeon), summing to 6.5 min.", "r²SCAN+rVV10+SOC single point with band energies, 2 runs (18 atoms, 18 k-points): 6.0 min (bands at 14 k-points) and 54 min (with a search for the band edges over many further k-points) on 16 vCPUs (Intel Xeon).", "Together these used 31 vCPU-hours."]}}